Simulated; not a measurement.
{"formula": "TiCl3", "space_group": "P-1", "property": "refractive index and optical absorption", "method": {"name": "r²SCAN+U+rVV10 by independent particles, moved to HSE06's gap, without excitons, local fields, phonons or spin–orbit coupling", "program": "dft", "known_error": "We have no test on magnets, and in our tests on 54 other crystals with direct gaps over 1.2 eV, it missed the refractive index measured below the gap by 3% on average."}, "notes": ["In a magnet one shift for all transitions is crude, and those within an ion's own shell, which colour many such crystals, are missing. Local fields would lower the index and the absorption most for light polarised perpendicular to its layers. In our tests on four layered semiconductors, that index less the one within the layers was 0.2 to 0.6 too high, so a large birefringence may be half the real one, and a small one many times too small or of the wrong sign.", "The onsets share the error of HSE06's gap. In our tests on 44 magnetic insulators of 3d metals, HSE06 missed the measured gap, mostly an edge of absorption, by 0.7 eV on average, and was usually too wide.", "The remaining notes are on the crystal's structure and ground state.", "In our tests on five chlorides and bromides, the gap in r²SCAN with a U was up to 1.5 eV too narrow.", "r²SCAN+U+rVV10 can choose the wrong magnetic order, or give one to a crystal that really has none.", "A U can give moments to a compound with one d electron that really has none, as it does the metal SrVO₃, and VO₂, whose ions really pair.", "With a U, an order of the d orbitals can distort a crystal far more than it really does."], "values": {"refractive_index_at_long_wavelengths": 1.93, "electronic_permittivity": 3.74, "refractive_index_at_589_nm": 2.0, "refractive_index_at_589_nm_by_polarisation": {"at 54° from c": 1.92, "at 30° from b": 1.98, "at 25° from a": 2.11}, "birefringence_at_long_wavelengths": 0.138, "birefringence_at_589_nm": 0.187, "abbe_number": null, "onset_of_direct_absorption_at_1_per_μm_eV": 2.66, "onset_above_band_gap_eV": 0.08, "onset_of_direct_absorption_at_10_per_μm_eV": 4.56, "direct_absorption_at_589_nm_per_μm": 0, "efficiency_of_an_ideal_solar_cell_0.5_μm_thick_by_direct_absorption_percent": 7.3}, "measured": ["Measured on TiCl3 (P63/mcm): refractive index 1.85 (at 700 nm, optical interference during film growth)."], "structure": {"cell": {"a": 6.107, "b": 6.223, "c": 6.787, "alpha": 63.44, "beta": 63.83, "gamma": 60.64}, "sites": [["Ti", "2i", 0.1608, 0.178, 0.0005], ["Cl", "2i", 0.0631, 0.7744, 0.2369], ["Cl", "2i", 0.23, 0.5798, 0.7581], ["Cl", "2i", 0.4172, 0.0686, 0.2365]], "relaxed_in": "r²SCAN+U+rVV10 (U = 1.4 eV on Ti)", "starting_structure": "a measured one from the Crystallography Open Database"}, "ground_state": {"method": "r²SCAN+U+rVV10", "program": "dft", "energy_above_hull_meV_per_atom": 0, "magnetic_order": "antiferromagnetic"}, "notes_on_the_results": {"notes": ["Every transition is moved up by 0.92 eV, which makes the least direct gap 2.66 eV, as in HSE06. The band gap in HSE06 is 2.58 eV, and without phonons nothing is absorbed between the two.", "The transition across r²SCAN+U+rVV10's least direct gap is weak: its Kane energy 2|p|²/m is 0.02 eV, as a mean over polarisations. No transition at that point up to 3.0 eV higher has a mean Kane energy of 1 eV.", "Some polarisation reaches 1 per μm at 2.66 eV, and at 2.74 eV all of them do, a spread of 0.08 eV. The first polarisation lies at 25° from c and the last at 42° from b, 86° apart.", "Up to 10 eV, the mean ε₂, smoothed by 0.1 eV, has peaks of 0.40 at 3.0 eV, 3.3 at 5.8 eV and 5.2 at 6.7 eV.", "The mean index rises by 0.0862 from 656 to 486 nm, for an Abbe number of 11.7, which doesn't count, since the crystal absorbs at or near those wavelengths.", "Sunlight (AM1.5G) offers 5.2 mA/cm² above the band gap of 2.58 eV, of which a film 500 nm thick on a mirror, with no reflection at its front, absorbs 3.5 by direct transitions. With only the radiative loss of a perfect absorber with that gap, a film's efficiency would be 7.3%.", "The remaining notes are on the crystal's structure and ground state.", "The crystal's relaxation began in space group R-3 with 8 atoms in the primitive cell, and didn't keep that symmetry."]}, "run_times": {"this_property": ["HSE06 single point with band energies (16 atoms, 18 k-points, bands at 7 k-points, spin-polarised): 36 s on 16 vCPUs (AMD EPYC).", "r²SCAN+U+rVV10 single point with independent-particle optics (16 atoms, 108 k-points, 54-point k-mesh for the optics, 157 bands, k·p interpolation between the k-points, spin-polarised): 78 s on 16 vCPUs (AMD EPYC).", "r²SCAN+U+rVV10 single point with independent-particle optics (16 atoms, 108 k-points, 1 k-point for the optics, 48 empty bands, spin-polarised): 51 s on 16 vCPUs (AMD EPYC).", "Together these used 44 vCPU-minutes."]}}